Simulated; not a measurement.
{"formula": "SmCuP2", "space_group": "I4/mmm", "property": "plasma frequency and Fermi velocity", "method": {"name": "r²SCAN", "program": "Our DFT code and BoltzTraP2 26.3.1", "known_error": "In our tests on 28 metals, its plasma frequencies missed the measured ones by 13% in the median and were mostly too high, most of all in the magnets Fe and FeSn, at 1.7 and 2.6 times the measured."}, "notes": ["BoltzTraP2 interpolated the bands from 2299 irreducible k-points. The sums over the Fermi surface are at 300 K, without spin–orbit coupling. The plasma frequency is Drude's, unscreened. All electrons are taken to have one mean free path λ, which isn't calculated. Correlations that make electrons heavier are left out.", "The remaining notes are on the crystal's structure and ground state.", "A real form can lie above another if it is made at high pressure or temperature. DFT can also misrank two forms, as r²SCAN puts rutile above anatase, and hcp Co above bcc.", "Sm is calculated as trivalent, with its 4f electrons held in the core, so their moment and levels are left out. Its PAW file is pslibrary's, regenerated with an added f projector that was set by agreement with VASP."], "structure": {"cell": {"a": 3.766, "c": 19.848}, "sites": [["Sm", "4e", 0, 0, 0.116], ["Cu", "4d", 0, 0.5, 0.25], ["P", "4c", 0, 0.5, 0], ["P", "4e", 0, 0, 0.3232]], "relaxed_in": "r²SCAN", "starting_structure": "a calculated one from the Materials Project"}, "values": {"plasma_frequency_eV": 5.01, "rms_fermi_velocity_1e5_m_per_s": 9.63, "resistivity_times_mean_free_path_1e-16_ohm_m2": 20.6, "lowest_plasma_frequency_eV": 1.27, "highest_plasma_frequency_eV": 6.07, "resistivity_times_mean_free_path_along_best_axis_1e-16_ohm_m2": 14.1, "resistivity_times_mean_free_path_along_worst_axis_1e-16_ohm_m2": 244}, "ground_state": {"method": "r²SCAN", "program": "our DFT code", "energy_above_hull_meV_per_atom": 37, "magnetic_order_without_4f_moments": "none"}, "notes_on_the_results": {"notes": ["The plasma frequency is 6.07 eV in the ab plane and 1.27 along c, with a root mean square of 5.01. On their own k-mesh, these sums have 0.18 states per eV and atom at the Fermi level.", "The resistivity times λ is 14.1 × 10⁻¹⁶ Ω m² in the ab plane and 244 along c, with a harmonic mean of 20.6.", "The remaining notes are on the crystal's structure and ground state.", "The crystal lies 37 meV per atom above another structure of this formula, one built by analogy in space group Pnma."]}, "run_times": {"this_property": ["Our DFT code, r²SCAN single point with band energies, 2 runs (8 atoms, 324 k-points): 13 s (bands at 65 k-points) and 25 s (bands at 157 k-points) on 4 vCPUs (AMD EPYC).", "Our DFT code, r²SCAN single point with band energies, 8 runs (8 atoms, 324 k-points): from 9 s (bands at 320 k-points) to 20 s (bands at 1,150 k-points) on 16 vCPUs (AMD EPYC), summing to 1.8 min.", "BoltzTraP2, band interpolation and Boltzmann transport, 5 runs (8 atoms, 4 bands): from 7 s (65 irreducible k-points) to 52 s (2,299 irreducible k-points) on 4 vCPUs (AMD EPYC), summing to 95 s.", "Together these used 38 vCPU-minutes."]}}